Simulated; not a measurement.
{"formula": "ZrFe2Si2", "space_group": "I4/mmm", "property": "surface energy and work function", "of": {"face": "(0 0 1)", "terminations": ["Zr, with Si at 1.15 Å beneath it as cut", "Si, with 2 Fe at 1.49 Å beneath it as cut"]}, "method": {"name": "r²SCAN on a slab", "program": "dft", "known_error": "In our r²SCAN tests on four faces of Fe and Ni, work functions were 0.25 to 1.0 eV too low, and Fe's mean surface energy matched measurement; other magnets' are untested."}, "notes": ["The slab was started in the crystal's magnetic order, and no other was tried at the face.", "The surface stress is rough: in our test on one face of a metal, it went from 0.8 to 1.9 N/m with the mesh and the thickness.", "The moments are sizes, for each element's outermost atoms, however deep those lie. Each is within a sphere whose radius is about 0.4 of its atom's shortest bond, so a change in that bond at the face changes the value by that alone.", "The cut breaks 29.6 Zr–Fe (3.22 Å), 29.6 Zr–Si (2.84 Å) and 7.4 Si–Si (2.30 Å) bonds per nm², for the two new faces together.", "The slab's two sides differ, so its energy and stress are their means, and any pair of numbers is in the order of the terminations.", "The slab is bare and stoichiometric. A learned potential (PET-OMat) chose its cut and starting positions, from which r²SCAN relaxed it, with its middle held. A reconstruction may have been missed, and no other thickness was tried.", "The remaining notes are on the crystal's structure and ground state.", "r²SCAN can give a metal moments that are too large, or that the real one lacks, and can choose the wrong order."], "caution": "The crystal's structure or ground state is in some doubt; see the notes after the results.", "values": {"mean_surface_energy_J_per_m2": 2.33, "work_function_eV": [2.76, 4.56], "mean_tensile_surface_stress_averaged_over_directions_N_per_m": -0.6, "outer_atoms_move_out_from_slab_middle_A": [{"Zr": -0.42}, {"Si": -0.18}], "moment_within_spheres_of_topmost_atoms_μB": [{"Fe": 2.52}, {"Fe": 2.01}], "their_moment_within_spheres_in_the_crystal_μB": [{"Fe": 2.56}, {"Fe": 2.56}]}, "structure": {"cell": {"a": 3.676, "c": 10.563}, "sites": [["Zr", "2a", 0, 0, 0], ["Fe", "4d", 0, 0.5, 0.25], ["Si", "4e", 0, 0, 0.3912]], "relaxed_in": "r²SCAN", "starting_structure": "a calculated one from the Materials Project", "slab": {"atoms": 20, "thickness_A": 21.1, "surface_cell": {"a": 3.68, "b": 3.68, "gamma": 90.0}}}, "ground_state": {"method": "r²SCAN", "program": "dft", "energy_above_hull_meV_per_atom": 0, "magnetic_order": "antiferromagnetic"}, "notes_on_the_results": {"notes": ["Another cut of this face gives 2.25 J/m².", "The remaining notes are on the crystal's structure and ground state.", "The crystal's relaxation moved far from the starting structure."]}, "run_times": {"this_property": ["The learned potential PET-OMat, first guess at the structure, which DFT may not use (10 atoms): 10 s on 4 vCPUs (AMD EPYC).", "The learned potential PET-OMat, screening and relaxations of candidate slabs, 3 runs (at most 96 atoms): from 38 s (1 face) to 3.9 min (12 faces) on 16 vCPUs (AMD EPYC), summing to 5.7 min.", "r²SCAN relaxation in a fixed cell, 4 runs (spin-polarised, cell with vacuum): from 57 s (20 atoms, 100 k-points, 8 steps) to 2.6 min (50 atoms, 30 k-points, 6 steps) on 16 vCPUs (AMD EPYC), summing to 8.0 min.", "r²SCAN single point, 8 runs (spin-polarised): from 16 s (10 atoms, 1,575 k-points) to 2.5 min (40 atoms, 120 k-points, cell with vacuum) on 16 vCPUs (AMD EPYC), summing to 8.2 min.", "Together these used 5.8 vCPU-hours.", "These runs were for 4 cuts of its faces together."]}}